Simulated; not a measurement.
{"formula": "V5O12", "space_group": "P2_1/c", "property": "vacancy", "of": {"defect": "V vacancy", "charge": 0}, "method": {"name": "r²SCAN+U (U = 1 eV on V) supercell, relaxed in a fixed cell", "program": "dft", "known_error": ""}, "notes": ["Only the neutral defect was calculated, though in a crystal with a gap a charged one may cost less.", "An element's sites are numbered in the order in which the structure lists them.", "The remaining notes are on the crystal's structure and ground state.", "r²SCAN+U can choose the wrong magnetic order, or give one to a crystal that really has none.", "A U can give moments to a compound with one d electron that really has none, as it does the metal SrVO₃, and VO₂, whose ions really pair."], "caution": "Some of these results are doubtful; see the notes after them.", "structure": {"cell": {"a": 8.919, "b": 8.957, "c": 15.287, "beta": 124.99}, "sites": [["V", "4e", 0.0394, 0.1192, 0.1414], ["V", "4e", 0.1311, 0.5316, 0.8751], ["V", "4e", 0.242, 0.6226, 0.1395], ["V", "4e", 0.3861, 0.5238, 0.6297], ["V", "4e", 0.4764, 0.2485, 0.9978], ["O", "4e", 0.0321, 0.2, 0.6677], ["O", "4e", 0.0696, 0.4932, 0.7459], ["O", "4e", 0.0613, 0.5949, 0.1441], ["O", "4e", 0.1953, 0.5713, 0.022], ["O", "4e", 0.1511, 0.5737, 0.4713], ["O", "4e", 0.2283, 0.0919, 0.1349], ["O", "4e", 0.3015, 0.1299, 0.4397], ["O", "4e", 0.302, 0.6935, 0.6648], ["O", "4e", 0.3253, 0.666, 0.9104], ["O", "4e", 0.4273, 0.5071, 0.2415], ["O", "4e", 0.4346, 0.11, 0.0642], ["O", "4e", 0.4947, 0.1713, 0.9033]], "relaxed_in": "r²SCAN+U (U = 1 eV on V)", "starting_structure": "a calculated one from the Materials Project"}, "values": {"formation_energy_with_its_atom_put_in_its_element_eV": null, "element_as": null, "change_of_net_moment_muB": null}, "ground_state": {"method": "r²SCAN+U", "program": "dft", "energy_above_hull_meV_per_atom": 28, "magnetic_order": "ferromagnetic", "kind_of_order_is_decided_in_this_method": false}, "notes_on_the_results": {"notes": ["Those differ slightly, which adds to the error of any difference between the runs, and can by itself fail a check.", "Its energy isn't settled. With the atom put back, the supercell doesn't return to the crystal's state, but stays 0.29 eV above it. It changes the moments of atoms over 5.0 Å away by up to 0.6 μB, so the supercell has left the crystal's magnetic state. It changes how the orbitals are filled over 5.0 Å away, so the supercell has left the crystal's state. In a supercell of 136 atoms that repeats every 12.6 Å, the calculation gave 6.81 eV for the vacancy on V3, against V's fitted energy. Relaxed again without the vacancy, the supercell stays 0.29 eV above the undistorted crystal, so the vacancy is set against the undistorted one, with only 0.05 eV taken off for that. The cell's net moment changed by −5.00 μB. A lone vacancy's energy in this crystal may be very different, so nothing here counts as a value. A learned potential (PET-OMat) gave DFT its first guess. Five further starting structures for DFT, on one of the sites, had a new bond or two between the vacancy's anions, or one anion moved into the empty site. Those gave no clearly lower form.", "The remaining notes are on the crystal's structure and ground state.", "The magnetic order is undecided, since the lowest states are too close to rank with confidence."]}, "run_times": {"this_property": ["The learned potential PET-OMat, relaxations of a supercell with a vacancy (135 atoms, 5 defect positions): 8.7 min on 16 vCPUs (AMD EPYC).", "r²SCAN+U relaxation in a fixed cell, 32 runs (9 k-points, spin-polarised): from 12 min (135 atoms, 11 steps) to 41 min (136 atoms, 18 steps) on 16 vCPUs, summing to 14 h.", "r²SCAN+U single point, 8 runs (spin-polarised): from 32 s (68 atoms, 18 k-points) to 9.5 min (135 atoms, 3×3×3 k-mesh) on 16 vCPUs (AMD EPYC), summing to 50 min.", "r²SCAN+U relaxation in a fixed cell, with its SCF unconverged (135 atoms, 9 k-points, spin-polarised): 55 min on 16 vCPUs (AMD EPYC).", "r²SCAN+U relaxation in a fixed cell (135 atoms, 9 k-points, spin-polarised, 25 steps): 6.3 h on 32 vCPUs (AMD EPYC).", "r²SCAN+U single point (136 atoms, 3×3×3 k-mesh, spin-polarised): 62 min on 32 vCPUs (AMD EPYC).", "Together these used 488 vCPU-hours.", "Its runs, timed or not, include those on the perfect crystal, but not any shared ones behind its element's energy."]}}